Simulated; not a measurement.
{"formula": "CoPd6Au", "space_group": "P4/mmm", "property": "magnetic ground state among collinear orders", "method": {"name": "r²SCAN", "program": "dft", "known_error": "On metals of V to Ni other than oxides and halides in our tests, it told rightly whether a magnet has a net moment or is an antiferromagnet in 82 of 96, made strong magnets' net moments 14% too large on average, and gave moments to 13 of 22 that have no magnetic order. Its competing phases and elements may have used any of our builds. Put on one zero, their energies agreed within 0.13 meV per atom in nine of ten, but about one magnetic run in fifty ended in another state."}, "notes": ["The moments are spins alone, and a site's is that within a sphere whose radius is about 0.4 of its atom's shortest bond.", "A label such as Pd1 counts that element's sites, in the structure's order.", "The values with spin–orbit coupling rest on a further run, with no atom moved and the spins started along c. All the others leave it out.", "Moments that are too large can reverse the polarisation's sign, as they do in iron.", "r²SCAN puts the magnetic metals Cr, Fe and Co too low in energy beside many of their compounds, so one that has been made can seem unstable, most of all where that element is among its competing phases.", "In our tests r²SCAN made most magnetic metals' net moments too large, a few by over half. A weak moment can be several times too large, and even a large one may not be real."], "caution": "Some of these results are doubtful; see the notes after them.", "values": {"magnetic_order": "ferromagnetic", "kind_of_order_is_decided_in_this_method": false, "net_moment_μB_per_formula_unit": 3.96, "magnetisation_T": 0.39, "site_moments_μB": {"Co": 2.34, "Pd1": 0.38, "Pd2": 0.23, "Pd3": 0.29}, "spin_polarisation_at_fermi_level_percent": -53, "with_spin_orbit": {"sizes_of_spin_moments_μB": {"Co": 2.34, "Pd": {"from": 0.2, "to": 0.35}}, "net_spin_moment_μB_per_formula_unit": 3.77}, "without_it_on_the_same_k_points": {"sizes_of_spin_moments_μB": {"Co": 2.34, "Pd": {"from": 0.2, "to": 0.35}}, "net_spin_moment_μB_per_formula_unit": 3.82}, "list_of_orders": [{"order": "spins opposed in none of the Co–Co pairs at 3.90 Å and half at 7.85 Å", "energy_meV_per_magnetic_atom": -7.9}, {"order": "spins opposed in none of the Co–Co pairs at 3.90 Å and all at 7.85 Å", "energy_meV_per_magnetic_atom": -5.1}, {"order": "parallel spins", "energy_meV_per_magnetic_atom": 0}, {"order": "spins opposed in 1/4 of the Co–Co pairs at 3.90 Å and none at 7.85 Å", "energy_meV_per_magnetic_atom": 8.5}, {"order": "spins opposed in all of the Co–Co pairs at 3.90 Å and none at 7.85 Å", "energy_meV_per_magnetic_atom": 109}]}, "structure": {"cell": {"a": 3.899, "c": 7.853}, "sites": [["Co", "1a", 0, 0, 0], ["Pd", "1c", 0.5, 0.5, 0], ["Pd", "1d", 0.5, 0.5, 0.5], ["Pd", "4i", 0, 0.5, 0.2386], ["Au", "1b", 0, 0, 0.5]], "relaxed_in": "r²SCAN", "starting_structure": "a calculated one from the Alexandria database"}, "ground_state": {"method": "r²SCAN", "program": "dft", "energy_above_hull_meV_per_atom": 15}, "notes_on_the_results": {"notes": ["By their coarse meshes of k-points, the list's energies can be several meV off.", "The polarisation is averaged over about 0.1 eV, and is negative since it favours the minority spin.", "The magnetic order is undecided, since the lowest states are too close to rank with confidence. One of them has opposed spins and no net moment, and the values are for another.", "This is the lowest state found from ten collinear starts. The list's distances and energies, per Co, are from rougher runs with fewer k-points, on the structure relaxed from parallel spins. With the full k-points, and relaxed only where that promised a gain, the best other state lies 0.7 meV per Co higher. The list leaves out further states, from +44 up."]}}